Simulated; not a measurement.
{"formula": "ScGe", "space_group": "Immm", "property": "optical response and colour of a metal", "method": {"name": "r²SCAN", "program": "dft", "known_error": "In our tests on 21 metals, its reflectance near 633 nm missed the measured one by 4 percentage points in the median, but by 19 to 28 in copper, TiN and AuAl₂, and in an earlier test by 38 in VN."}, "notes": ["The spectrum is that of independent particles, without local fields or spin–orbit coupling. The free electrons' damping isn't calculated, but taken as 0.1 eV. The transitions between bands are smeared by 0.1 eV, and their lifetimes, which would smooth peaks and dips, are left out.", "A reflectance is a flat surface's at normal incidence, and the colour is that of its mirror reflection in daylight. They and ε are means over polarisations. The film is free-standing and has that mean ε, and the sunlight is AM1.5G. The sphere is far smaller than the wavelength, and a value for a range is a mean over photon energy. The dip is the lowest clear local minimum from 390 to 750 nm, and its place is only rough.", "The lowest plasmon is taken as the first energy at which ε₁ rises through zero with an ε₂ under 2, or under 5 if that zero is sharp. The strongest peak of energy loss can lie far higher. Over 8 eV ε₁ often grazes zero, so the plasmon can be many eV wide, and another zero could have counted. Its energy hasn't been tested against measurement."], "values": {"unscreened_plasma_energy_of_free_electrons_eV": 3.1, "least_unscreened_plasma_energy_over_polarisations_eV": 2.18, "polarisation_of_plasmon_and_onset": "along a", "lowest_plasmon_eV": 16.05, "interband_onset_eV": null, "reflectance_percent": {"450 nm": 46, "550 nm": 49, "633 nm": 51, "650 nm": 50}, "permittivity_at_633_nm": {"ε1": 3.4, "ε2": 21}, "dip_in_reflectance": {"wavelength_nm": 400, "reflectance_percent": 42}, "interband_ε2": {"0.5 eV": 67, "0.75 eV": 38, "1 eV": 25, "1.25 eV": 23, "1.5 eV": 21, "2 eV": 20, "3 eV": 13, "5 eV": 11}, "colour_CIELAB": {"L*": 75, "a*": 2, "b*": 4, "C*": 4}, "sunlight_absorbed_by_an_opaque_piece_percent": 47, "daylight_through_a_10_nm_film_percent": 26, "width_of_hyperbolic_range_eV": 0.0, "absorption_of_a_small_sphere_in_water_um2_per_um3": {"400 to 700 nm": 14, "700 to 1350 nm": 6.1}, "mean_interband_ε2_from_800_to_2500_nm": 32}, "structure": {"cell": {"a": 3.942, "b": 3.939, "c": 14.906}, "sites": [["Sc", "2a", 0, 0, 0], ["Sc", "4j", 0.5, 0, 0.1746], ["Ge", "2c", 0.5, 0.5, 0], ["Ge", "4j", 0.5, 0, 0.3586]], "relaxed_in": "r²SCAN", "starting_structure": "a calculated one from the Alexandria database"}, "ground_state": {"method": "r²SCAN", "program": "dft", "energy_above_hull_meV_per_atom": 112, "magnetic_order": "none"}, "notes_on_the_results": {"notes": ["The free electrons' plasma energy is 3.10 eV (3.8 along a, 3.0 along b and 2.2 along c). The plasmon is given for light polarised along a, where the crystal conducts best. That polarisation's ε₁ first rises through zero at 1.49 eV, but with an ε₂ of 16 that is too damped to count as a plasmon. The lowest zero that is sharp, or has little loss, is the plasmon at 16.05 eV.", "For light polarised along a, the ε₂ of the transitions between bands is already over 1 at 0.3 eV, the lowest energy that is looked at, so no onset is given. A clear window, in which it stays under 1 just above the plasmon, is looked for only where the plasmon lies under 5 eV.", "At 633 nm, by axis, ε is 4.2 + 16i along a, 7.5 + 17i along b and −1.5 + 29i along c. Depending on the polarisation, it reflects 46% along a, 46% along b and 61% along c, a contrast of 14 points by the unrounded values.", "The absorption of a small sphere of it in water has no strong, clear peak between 0.5 and 5 eV, but rises to 49 μm² per μm³ by 5 eV. The sphere's plasmon needs ε₁ near −3.5 and a small ε₂.", "From 0.3 eV, the lowest energy that is looked at, to 1.61 eV, ε₁ is negative for one polarisation and positive for another, and that is the widest of several such stretches. But to count as hyperbolic it has to be larger in size than ε₂ in both, and no such range is 0.05 eV wide. Within that stretch it comes nearest at 0.31 eV, where ε is −64 + 134i along a, −40 + 71i along b and 38 + 72i along c.", "The remaining notes are on the crystal's structure and ground state.", "The crystal lies 112 meV per atom above another structure of this formula, one from the Materials Project in space group Cmcm."]}, "run_times": {"this_property": ["r²SCAN single point with independent-particle optics (6 atoms, 512 k-points, 88 bands, k·p interpolation between the k-points): 1.7 min on 4 vCPUs (Intel Xeon)."]}}